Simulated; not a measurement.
{"material": "amorphous Ta₅₅W₃₄Ge₁₁ oxide", "family": "optical oxide films and glasses", "design": {"base": "Ta", "second": "W", "second_percent": 34, "third": "Ge", "third_percent": 11, "fourth": null, "fourth_percent": 0}, "nominal_atomic_percent": {"Ge": 3.04, "O": 72.34, "Ta": 15.21, "W": 9.41}, "method": "One cell of this glass, which learned potentials quenched from the melt and DFT then relaxed. One cell's values scatter about the glass's. Springs kept the hot anions from pairing. So fast a quench leaves more disorder than a real glass has, and the composition may really crystallise or unmix. VASP then calculated the cells in r²SCAN+rVV10 at one k-point, without spin. A cell counts as relaxed if no force is over 0.15 eV/Å. A learned potential proposes how the ions follow a strain or a field, and directions in which it slides are pinned. That can leave one cell's modulus a fifth too high. The moduli are Voigt's averages, an upper bound. Neighbours are counted within 1.32 times the cation's usual distance to its three nearest anions, and their means are over the cations. The mean bond length averages each kind of bond's median. The formation energy is from the elements' crystals and molecules, whose runs had their own cutoff and k-meshes, with no correction. The electrons' responses are plain r²SCAN's. The spectrum is of independent electrons on a finer mesh, with the empty bands raised by HSE06's shift. Tauc's line is fitted where α is 30,000 to 200,000 per cm, and no gap is given where it ends well below the cells' lowest transitions. The index is at 633 nm, from ε∞ in a finite field, with that spectrum's dispersion.", "check_against_measurements": {"summary": "Against measurements on dense films and bulk glasses of oxides and oxynitrides, this method's mean error, and its root-mean-square error in a change, were: density 1% low and 5% (45 cases); Young's modulus 18% low and 21% (29 cases); index 1% high and 3% (34 cases); dielectric constant κ 3% low and 37% (76 cases); Tauc gap 13% low and 23% (31 cases, and 1 with no value). Over amorphous materials of all sorts, they were 1% high and 2% for 50 bond lengths, and 1% high and 13% for 53 coordination numbers. No formation energy or thermal conductivity was compared.", "properties": {"density": {"bar": "met", "least_change_taken_as_resolved": "12%"}, "Young's modulus": {"bar": "missed, with an error in a change of 21% (23% among films), against a bar of 11% and 64% for predicting no change", "least_change_taken_as_resolved": "26%"}, "refractive index": {"bar": "missed, with an error in a change of 4.1% among films, against a bar of 3.5% and 19% for predicting no change", "least_change_taken_as_resolved": "7%"}, "dielectric constant κ": {"bar": "missed, with an error in a change of 37% (45% among films), against a bar of 15% and 90% for predicting no change", "least_change_taken_as_resolved": "57%"}, "Tauc gap": {"bar": "missed, with an error in a change of 23%, against a bar of 9% and 39% for predicting no change", "least_change_taken_as_resolved": "26%"}, "mean bond length": {"bar": "missed, with an error in a change of 2.7% among films, against a bar of 2% and 22% for predicting no change", "least_change_taken_as_resolved": "4%"}, "mean coordination number": {"bar": "missed, with an error in a change of 13% (15% among films), against a bar of 10% and 69% for predicting no change", "least_change_taken_as_resolved": "17%"}}}, "atoms_in_the_cell": {"Ge": 3, "O": 73, "Ta": 16, "W": 9}, "density_g_per_cm3": 6.139, "mean_coordination": 5.107, "mean_bond_length_angstrom": 1.892, "formation_energy_ev_per_atom": -2.614, "static_dielectric_constant": 14.599, "refractive_index": 1.948, "tauc_gap_ev": 4.238, "electronic_dielectric_constant": 3.63, "hse06_gap_between_levels_at_gamma_ev": 4.424, "failures": ["It gave no elastic constants. They came out unstable, which this method's noise can cause."], "structure_from_the_learned_potential": {"cubic_cell_side_angstrom": 11.819, "positions_angstrom": {"Ge": [[7.446, 10.695, 0.969], [5.419, 1.083, 11.248], [11.002, 5.956, 7.833]], "O": [[3.264, 1.268, 3.968], [8.057, 5.11, 5.271], [8.348, 2.205, 10.321], [9.856, 8.817, 8.443], [2.597, 11.096, 9.382], [5.227, 6.661, 10.354], [8.73, 11.584, 1.706], [1.726, 10.158, 0.877], [10.906, 4.468, 5.306], [11.734, 7.382, 7.169], [3.537, 7.646, 5.226], [9.316, 7.922, 5.929], [7.315, 7.545, 4.408], [7.468, 0.092, 7.137], [0.769, 3.84, 9.934], [2.568, 5.822, 9.944], [7.704, 2.066, 1.173], [1.961, 5.545, 4.924], [2.441, 1.773, 10.913], [8.013, 9.449, 11.756], [9.346, 2.398, 5.813], [7.595, 2.856, 3.781], [9.311, 5.849, 7.453], [4.079, 3.743, 5.542], [5.398, 1.422, 5.569], [10.095, 10.85, 10.181], [0.363, 2.981, 0.747], [9.726, 4.935, 3.009], [1.597, 7.194, 0.155], [0.52, 4.801, 7.487], [4.215, 0.773, 0.677], [3.291, 5.576, 7.242], [3.894, 8.285, 0.994], [3.902, 10.819, 2.57], [9.224, 9.431, 3.658], [4.573, 2.866, 2.294], [0.286, 10.433, 8.28], [6.723, 4.677, 1.336], [6.299, 0.629, 2.82], [3.056, 3.113, 8.619], [9.466, 3.814, 0.4], [7.016, 8.291, 7.201], [0.991, 1.295, 8.908], [0.452, 9.266, 5.545], [7.52, 4.857, 10.591], [11.206, 1.209, 10.768], [1.578, 2.757, 5.47], [0.533, 4.032, 3.06], [5.798, 6.219, 5.943], [2.41, 8.77, 7.293], [5.89, 2.762, 11.318], [6.946, 10.103, 5.399], [6.859, 5.777, 8.023], [4.643, 5.534, 3.534], [10.269, 8.193, 11.303], [9.96, 2.397, 2.879], [3.966, 5.506, 0.629], [5.108, 10.319, 7.706], [10.148, 0.928, 7.891], [4.737, 0.909, 9.662], [7.56, 10.089, 9.063], [9.991, 10.72, 6.277], [6.72, 9.736, 2.334], [11.075, 5.998, 9.614], [2.059, 8.786, 3.381], [0.669, 8.325, 9.855], [8.601, 0.287, 4.434], [6.522, 11.596, 11.601], [11.314, 5.741, 0.709], [3.198, 1.038, 7.074], [3.288, 8.491, 10.087], [7.98, 7.537, 9.93], [3.016, 10.51, 5.287]], "Ta": [[9.039, 0.556, 6.261], [5.032, 4.643, 1.923], [11.254, 0.117, 9.07], [4.56, 0.943, 2.506], [10.633, 8.945, 6.737], [1.979, 9.355, 9.005], [3.334, 6.979, 11.309], [11.658, 7.031, 11.057], [8.404, 1.315, 2.832], [7.823, 6.647, 6.358], [10.81, 4.224, 1.672], [9.068, 3.783, 4.478], [2.984, 1.117, 8.982], [2.192, 4.73, 8.474], [9.054, 9.315, 10.174], [4.131, 5.815, 5.425]], "W": [[2.255, 9.002, 5.395], [7.791, 3.188, 11.593], [2.89, 9.482, 1.924], [6.836, 6.239, 9.723], [6.766, 10.11, 7.413], [0.8, 4.209, 4.824], [7.56, 9.233, 3.923], [3.785, 1.963, 5.578], [0.761, 2.392, 10.926]]}}, "structure_relaxed_by_dft": {"cubic_cell_side_angstrom": 11.71, "positions_angstrom": {"Ge": [[7.285, 10.619, 0.975], [5.284, 1.188, 11.359], [10.862, 5.831, 7.72]], "O": [[2.798, 1.277, 3.761], [7.895, 4.982, 5.208], [7.902, 2.387, 10.127], [9.891, 8.717, 8.409], [2.716, 11.056, 9.313], [5.189, 6.758, 10.227], [8.724, 11.327, 1.665], [1.89, 10.156, 0.84], [10.695, 4.548, 5.293], [11.623, 7.223, 7.001], [3.518, 7.588, 5.083], [9.148, 7.802, 5.906], [7.209, 7.389, 4.358], [7.304, 0.15, 6.976], [0.836, 3.865, 9.878], [2.562, 5.873, 9.797], [7.793, 1.955, 1.078], [1.874, 5.53, 4.885], [2.542, 1.805, 10.862], [7.828, 9.392, 11.573], [9.278, 2.399, 5.731], [7.508, 2.695, 3.693], [9.149, 5.727, 7.427], [3.966, 3.621, 5.375], [5.033, 1.175, 4.839], [10.008, 10.812, 10.104], [0.465, 2.988, 0.803], [9.601, 4.928, 2.947], [1.613, 7.147, 0.199], [0.517, 4.68, 7.348], [4.157, 0.72, 0.908], [3.26, 5.524, 7.086], [3.937, 8.136, 1.081], [3.982, 10.599, 2.734], [9.173, 9.268, 3.644], [4.661, 2.74, 2.494], [0.391, 10.428, 8.263], [6.837, 4.617, 1.435], [6.4, 0.43, 2.631], [3.115, 3.148, 8.537], [9.43, 3.782, 0.315], [6.835, 8.174, 7.128], [1.073, 1.355, 8.895], [0.428, 9.223, 5.515], [7.379, 4.972, 10.609], [11.144, 1.252, 10.723], [1.481, 2.695, 5.536], [0.475, 3.979, 3.147], [5.695, 6.093, 5.823], [2.412, 8.639, 7.238], [5.669, 2.909, 11.625], [6.85, 9.985, 5.304], [6.7, 5.616, 7.921], [4.564, 5.395, 3.367], [10.183, 8.139, 11.243], [9.906, 2.385, 2.799], [4.005, 5.36, 0.531], [5.011, 10.248, 7.658], [10.087, 1.008, 7.829], [4.787, 1.107, 9.682], [7.553, 10.028, 8.892], [9.835, 10.59, 6.336], [6.642, 9.496, 2.262], [11.01, 5.96, 9.494], [1.948, 8.734, 3.357], [0.706, 8.306, 9.782], [8.679, 0.222, 4.395], [6.437, 11.58, 11.488], [11.25, 5.69, 0.708], [3.261, 1.039, 6.962], [3.299, 8.499, 10.092], [7.973, 7.51, 9.688], [2.976, 10.459, 5.272]], "Ta": [[8.956, 0.573, 6.242], [5.071, 4.439, 1.81], [11.186, 0.186, 9.024], [4.587, 0.834, 2.759], [10.514, 8.805, 6.661], [2.042, 9.322, 8.943], [3.364, 6.927, 11.249], [11.589, 6.991, 10.95], [8.406, 1.173, 2.762], [7.67, 6.518, 6.294], [10.729, 4.175, 1.661], [8.934, 3.714, 4.36], [3.073, 1.172, 8.898], [2.195, 4.729, 8.373], [8.99, 9.251, 10.101], [4.042, 5.732, 5.242]], "W": [[2.226, 8.933, 5.356], [7.673, 3.267, 11.579], [2.92, 9.373, 1.959], [6.764, 6.255, 9.574], [6.664, 10.019, 7.304], [0.705, 4.198, 4.906], [7.493, 9.072, 3.857], [3.472, 1.898, 5.336], [0.851, 2.406, 10.863]]}}, "run_times": ["melt and quench on the learned potential PET-MAD-S 1.6 (with VASP's single points, to correct its pressure), 6 runs (98 to 101 atoms): 8,187 to 12,765 s each on 4 vCPUs (AMD EPYC).", "r²SCAN+rVV10 relaxation in VASP, 6 runs (98 to 101 atoms): 1,130 to 4,461 s each on 16 vCPUs (AMD EPYC).", "r²SCAN response to a field in VASP, 4 runs (98 to 101 atoms): 2,803 to 4,700 s each on 16 vCPUs (AMD EPYC).", "r²SCAN response to a field in VASP (again, by damped steps, as the Born charges had missed their sum rule), 2 runs (101 atoms): 4,470 to 6,234 s each on 16 vCPUs (AMD EPYC).", "r²SCAN+rVV10 force constants in VASP, 4 runs (98 to 101 atoms): 1,278 to 2,250 s each on 16 vCPUs (AMD EPYC).", "r²SCAN+rVV10 elastic constants in VASP, with no result: 2,708 s on 16 vCPUs (AMD EPYC).", "HSE06 levels in VASP, 4 runs (98 to 101 atoms): 343 to 376 s each on 16 vCPUs (AMD EPYC, Intel Xeon).", "r²SCAN optical spectrum in VASP, 4 runs (98 to 101 atoms): 747 to 1,417 s each on 16 vCPUs (AMD EPYC, Intel Xeon).", "r²SCAN+rVV10 elastic constants in VASP, 5 runs (98 to 101 atoms): 2,672 to 3,819 s each on 16 vCPUs (AMD EPYC)."]}